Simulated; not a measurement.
{"property": "formation energy and charge levels of a defect in a 2D semiconductor or insulator", "host": "monolayer WSSe (Janus 2H)", "formula": "WSSe", "defect": "an adatom of Au on the Se face", "symbol": "Au_ad", "series": ["Adatoms on the Se face, in monolayer WSSe, with what is put in changing", "Monolayers with Au as an adatom, with the host changing"], "method": "Plane-wave PAW DFT in our DFT code, on a free-standing monolayer that repeats only in its plane, with no symmetry and no vibrations. r²SCAN+rVV10 made 89 rough relaxations in a cell of 48 sites at one k-point, from different sites, remade bonds, random moves and net spins, and from the lowest neutral shapes among 120 relaxations in the learned potential PET-MAD and in another. r²SCAN+rVV10 relaxed the lowest few at each charge in the main cell of 108 sites at Γ, and HSE06, which has no dispersion here, relaxed the lowest few of those, and each charge's shape at the next. r²SCAN+rVV10 also tried HSE06's lowest. rev-vdW-DF2 relaxed only r²SCAN+rVV10's lowest, or failing that HSE06's. Each of these three functionals has its own lattice, which is held. Forces were brought under 0.025 eV/Å. The charges from −2 to +2 were tried. The screened hybrid is a single point on HSE06's structure. It is r²SCAN with a share of exact exchange that follows the sheet's calculated screening, from 7% at short range to 100% at long range. Spin–orbit coupling is only in the values that name it, which are single points with any moment along the normal. Each listed charge's lowest state in the main cell was tested by our DFT code's search for lower electronic states. A charged cell is corrected to a lone defect by our own form of the dielectric-slab correction (after Komsa and others, Phys. Rev. X 4, 031044), with r²SCAN+rVV10's static polarisabilities and the far atoms' potentials.", "lab_check_and_known_error": "This kind missed its lab check for levels, sites and ionisation energies, and passed it for the type of doping. The levels were measured by tunnelling in Mo and W dichalcogenides on substrates, while these sheets are free, and are themselves uncertain by 0.1 to 0.35 eV. With spin–orbit shifts added, HSE06's one-electron levels missed 21 measured depths by 0.30 eV on average (14% of the gap, against a mark of 10%), mostly by being shallower, and ordered 87% of clearly different pairs rightly. Its charge transition levels missed 12 by 0.29 eV (15%), the screened hybrid's by 0.27 (14%), and both ordered only 55% rightly. HSE06 had the measured type of doping in 24 of 26 cases, and the site, shape or spin in 10 of 14, some of them measured on thicker crystals, and two hosts' ionisation energies missed by 3% on average. Before doubtful measurements were set aside those were 25 of 29, 10 of 15 and, for three hosts, 6%. No formation energy was checked against a measurement. In r²SCAN+rVV10, and mostly in Mo and W dichalcogenides, a cell about twice as large moved formation energies and levels by 0.02 eV on average (under 1% of the mean energy or gap), though a shallow carrier's can move by 0.2. In that functional VASP repeated 49 formation energies to 0.02 eV on average (0.7% of their mean size), and 99 levels to under 0.01 eV (0.3% of the gap). In 59 cases from across this kind, a search with three times the starts found an HSE06 state that was over 0.1 eV lower (4% of a typical gap) at 10 of 195 charges, by up to 0.85 eV, though at none in a Mo or W dichalcogenide.", "definitions": "A defect counts as named while its guests stay near their sites and no other atom leaves its own by most of a bond. Other defects of the same atoms, such as swaps, weren't searched in full. Charge transition levels are thermodynamic, between the lowest shapes and spins found at each charge, and include the weakly screened energy of charging a sheet in vacuum. Of the band gaps, only the screened hybrid's and G₀W₀'s have that energy too, so a level just beyond another method's edge (a negative depth) can be inside a free sheet's gap. The screened hybrid's depths can be a few tenths of an eV too large, as its gap is mostly wider than G₀W₀'s and lacks spin–orbit coupling. A substrate or a dielectric would narrow the gap, and make donors and acceptors shallower. A carrier spreads over the cell if its mean weight on the outer half of the atoms is over 60% of that on all. A charge that is only such a carrier isn't counted, and a method that doesn't hold a charge has no value for its levels. A defect that is positive at mid-gap acts as a donor, and one that is negative as an acceptor, while a neutral one may still be a deep trap. There two charges are given where a level lies within 0.1 eV, and a neutral defect's spread carrier counts as given up. The screening length is 2π times the in-plane polarisability. One-electron levels are Kohn–Sham eigenvalues above that method's valence band, aligned by the far atoms with no charge correction. They're among the ten bands on either side of the last filled one, less those that spread over the cell. Without spin or spin–orbit coupling each holds two electrons. HSE06's solid reservoirs have r²SCAN+rVV10's cells, which are scaled to its own minimum unless they hold layers, chains or molecules. In a limit that is rich in one of the host's elements, the monolayer sets the other's, and no further compound is considered. A method in which the monolayer is unstable against its elements has no such limits. Heights count from the bent sheet, and nearest atoms are in Å from the defect's middle, with z along the normal. Moments are Hirshfeld's. A small v is a vacancy.", "notes": ["Au_ad(0) ended with another shape in rev-vdW-DF2 than it started with.", "At the charge +2, r²SCAN+rVV10 didn't hold a further hole at the defect.", "At the charge -2, r²SCAN+rVV10 didn't hold a further electron at the defect.", "In HSE06 the charge +1 is stable over less than 0.15 eV, which is within the method's error."], "host_values": {"vacuum": "Energies count from the mean of the two faces' vacuum levels. In HSE06 that of the S face, at positive z, lies 0.74 eV above the Se face's.", "lattice_constants_Å": {"HSE06": [3.222], "r²SCAN+rVV10": [3.234], "rev-vdW-DF2": [3.238]}, "bonds_in_HSE06_Å": {"W–S": [2.41], "W–Se": [2.52]}, "band_gap_eV": {"HSE06": 2.24, "screened hybrid": 2.76, "r²SCAN+rVV10": 1.85, "rev-vdW-DF2": 1.74, "r²SCAN+rVV10 with spin–orbit coupling": 1.58, "G₀W₀ from r²SCAN, on HSE06's structure": 2.54}, "valence_band_from_the_vacuum_eV": {"HSE06": -5.82, "screened hybrid": -6.12, "r²SCAN+rVV10": -5.67, "rev-vdW-DF2": -5.64, "r²SCAN+rVV10 with spin–orbit coupling": -5.43}, "static_screening_length_in_r²SCAN+rVV10_Å": 41.2, "formation_energy_eV_per_formula_unit": {"HSE06": -2.31, "r²SCAN+rVV10": -2.05, "rev-vdW-DF2": -1.95}}, "formation_energy_when_neutral_eV": {"from fcc Au": {"HSE06": 2.53, "r²SCAN+rVV10": 2.89, "rev-vdW-DF2": 2.53}}, "energy_released_as_the_free_neutral_atom_joins_the_sheet_eV": {"HSE06": 0.39, "r²SCAN+rVV10": 0.93, "rev-vdW-DF2": 0.84}, "charge_with_the_Fermi_level_at_mid_gap": {"HSE06": "0", "screened hybrid": "0", "r²SCAN+rVV10": "0", "rev-vdW-DF2": "0"}, "charges_stable_within_the_gap": {"HSE06": [1, 0, -1], "screened hybrid": [1, 0, -1]}, "charge_transition_levels": [{"transition": "(+1/0)", "from_the_vacuum_eV": {"HSE06": -5.69, "screened hybrid": -5.76, "r²SCAN+rVV10": -5.71, "rev-vdW-DF2": -5.76, "r²SCAN+rVV10 with spin–orbit coupling": -5.67}, "above_the_valence_band_eV": {"HSE06": 0.12, "screened hybrid": 0.35, "r²SCAN+rVV10": -0.04, "rev-vdW-DF2": -0.12, "r²SCAN+rVV10 with spin–orbit coupling": -0.24}, "below_the_conduction_band_eV": {"HSE06": 2.11, "screened hybrid": 2.41, "r²SCAN+rVV10": 1.89, "rev-vdW-DF2": 1.86, "r²SCAN+rVV10 with spin–orbit coupling": 1.82}}, {"transition": "(0/-1)", "from_the_vacuum_eV": {"HSE06": -4.06, "screened hybrid": -4.15, "r²SCAN+rVV10": -4.24, "rev-vdW-DF2": -4.48, "r²SCAN+rVV10 with spin–orbit coupling": -4.24}, "above_the_valence_band_eV": {"HSE06": 1.75, "screened hybrid": 1.97, "r²SCAN+rVV10": 1.43, "rev-vdW-DF2": 1.16, "r²SCAN+rVV10 with spin–orbit coupling": 1.19}, "below_the_conduction_band_eV": {"HSE06": 0.49, "screened hybrid": 0.8, "r²SCAN+rVV10": 0.42, "rev-vdW-DF2": 0.58, "r²SCAN+rVV10 with spin–orbit coupling": 0.39}}], "agreement_of_the_methods": "HSE06, r²SCAN+rVV10 and rev-vdW-DF2 agree on the sign of the formation energy from the elements, and span 0.36 eV, or 12% of the largest. HSE06, screened hybrid, r²SCAN+rVV10 and rev-vdW-DF2 agree on its charge at mid-gap. From the vacuum, the 4 functionals' (+1/0) levels span 0.07 eV, or 3% of HSE06's gap. From the vacuum, the 4 functionals' (0/-1) levels span 0.42 eV, or 19% of HSE06's gap.", "states": [{"charge": 1, "method": "HSE06", "net_spin_μB": 0, "structure": "One Au lies 1.99 Å beyond the sheet's outer plane of atoms, in a hollow, with 3 Se at 2.74 Å.", "Bader_charges_e": ["Au +0.25"], "one_electron_levels_in_the_gap_eV": {"HSE06": ["0.68: empty, 48% on Au, 24% on W, 21% on Se, 6% on S"], "r²SCAN+rVV10 with spin–orbit coupling": ["0.20 (×2): empty"]}, "charge_correction_eV": 0.86, "nearest_atoms": ["Au 0.00 0.00 -3.61", "Se 1.61 0.93 -1.60", "Se -1.62 0.93 -1.60", "Se 0.00 -1.86 -1.60", "W 1.61 -0.94 0.08", "W 0.00 1.86 0.08", "W -1.62 -0.94 0.08", "Se 0.00 3.73 -1.62", "Se 3.23 -1.87 -1.62"], "next_states_found": [{"higher_by_eV": {"HSE06": 0.05}, "net_spin_μB": 0, "structure": "One Au lies 2.29 Å beyond the sheet's outer plane of atoms, in line with a site of Se along the normal, with 1 Se at 2.39 Å."}]}, {"charge": 0, "method": "HSE06", "net_spin_μB": 1, "structure": "One Au lies 2.39 Å beyond the sheet's outer plane of atoms, leaning from its nearest atom, with 1 Se at 2.62 Å.", "largest_moments_μB": ["Au 0.68", "W 0.08", "Se 0.08"], "Bader_charges_e": ["Au -0.11"], "one_electron_levels_in_the_gap_eV": {"HSE06": ["0.43: up, filled, 57% on Au, 20% on W, 18% on Se, 5% on S", "1.55: down, empty, 51% on Au, 22% on W, 20% on Se, 6% on S"], "r²SCAN+rVV10 with spin–orbit coupling": ["0.12: filled", "0.89: empty"]}, "nearest_atoms": ["Au 0.00 0.00 -4.01", "Se -0.90 0.52 -1.61", "Se 0.71 -2.27 -1.62", "Se 2.32 0.53 -1.62", "Se -2.52 -2.26 -1.62", "Se 0.71 3.32 -1.62"], "next_states_found": [{"higher_by_eV": {"HSE06": 0.0}, "net_spin_μB": 1, "structure": "One Au lies 2.28 Å beyond the sheet's outer plane of atoms, in a hollow, with 3 Se at 2.92 (×2) and 2.96 Å."}]}, {"charge": -1, "method": "HSE06", "net_spin_μB": 0, "structure": "One Au lies 2.37 Å beyond the sheet's outer plane of atoms, in a hollow, with 3 Se at 2.99 Å.", "Bader_charges_e": ["Au -0.47"], "one_electron_levels_in_the_gap_eV": {"HSE06": ["1.27: filled, 54% on Au, 22% on W, 18% on Se, 6% on S"], "r²SCAN+rVV10 with spin–orbit coupling": ["0.80 (×2): filled"]}, "charge_correction_eV": 0.93, "nearest_atoms": ["Au 0.00 0.00 -4.01", "Se 1.60 0.93 -1.67", "Se -0.01 -1.86 -1.67", "Se -1.62 0.93 -1.67", "Se 3.22 -1.86 -1.64", "Se -0.01 3.73 -1.64", "Se -3.23 -1.86 -1.64", "W 1.59 -0.92 0.03", "W -0.01 1.85 0.03", "W -1.61 -0.92 0.03"], "next_states_found": [{"higher_by_eV": {"HSE06": 0.1}, "net_spin_μB": 0, "structure": "One Au lies 2.45 Å beyond the sheet's outer plane of atoms, in line with a site of W along the normal, with 3 Se at 3.05 Å."}]}], "lowest_neutral_shapes_of_the_search": [{"method": "r²SCAN+rVV10, roughly, in the small cell", "above_the_lowest_eV": 0.0, "net_spin_μB": 1, "structure": "One Au lies 2.27 Å beyond the sheet's outer plane of atoms, leaning from its nearest atom, with 1 Se at 2.53 Å."}, {"method": "r²SCAN+rVV10, roughly, in the small cell", "above_the_lowest_eV": 0.0, "net_spin_μB": 1, "structure": "One Au lies 2.15 Å beyond the sheet's outer plane of atoms, in a hollow, with 3 Se at 2.83 (×2) and 2.87 Å."}], "run_times": ["r²SCAN+rVV10 single point in our DFT code (48 atoms): 16 s on 4 vCPUs (AMD EPYC).", "r²SCAN+rVV10 rough relaxations of the search, up to eight in turn, in our DFT code, 17 runs (49 atoms): 70 to 5,348 s each on 4 vCPUs (AMD EPYC, Intel Xeon).", "relaxations with a learned potential, and not DFT (49 atoms): 12 s on one shared H100.", "relaxations with the learned potential PET-MAD, and not DFT (49 atoms): 122 s on 16 vCPUs (AMD EPYC).", "r²SCAN+rVV10 single point in our DFT code, 5 runs (108 to 109 atoms): 33 to 85 s each on 16 vCPUs (AMD EPYC, Intel Xeon).", "r²SCAN+rVV10 relaxation in our DFT code, 11 runs (109 atoms): 46 to 7,309 s each on 16 vCPUs (AMD EPYC, Intel Xeon).", "HSE06 single point in our DFT code (108 atoms): 14 s on one H200.", "HSE06 relaxation in our DFT code, 9 runs (109 atoms): 11 to 18 s each on one H200.", "HSE06 search for a lower electronic state in our DFT code, 3 runs (109 atoms): 32 to 43 s each on one H200.", "HSE06 search for a lower electronic state in our DFT code, 3 runs (109 atoms): 33 to 47 s each on one H100.", "r²SCAN+rVV10 search for a lower electronic state in our DFT code, 5 runs (109 atoms): 140 to 904 s each on 16 vCPUs (AMD EPYC, Intel Xeon).", "screened hybrid single point in our DFT code (108 atoms): 34 s on one H200.", "screened hybrid single point with a search for a lower electronic state in our DFT code (109 atoms): 39 s on one H100.", "rev-vdW-DF2 single point in our DFT code (108 atoms): 26 s on 16 vCPUs (AMD EPYC).", "rev-vdW-DF2 relaxation with a search for a lower electronic state in our DFT code, 3 runs (109 atoms): 61 to 159 s each on 16 vCPUs (AMD EPYC, Intel Xeon).", "r²SCAN+rVV10 spin–orbit single point in our DFT code (108 atoms): 15 s on one H200.", "r²SCAN+rVV10 spin–orbit single point with a search for a lower electronic state in our DFT code (109 atoms): 17 s on one H100.", "screened hybrid single point with a search for a lower electronic state in our DFT code, 2 runs (109 atoms): 42 to 79 s each on one H200.", "r²SCAN+rVV10 spin–orbit single point with a search for a lower electronic state in our DFT code, 2 runs (109 atoms): 17 to 27 s each on one H200."]}